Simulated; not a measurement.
{"formula": "NaSrFeH6", "space_group": "F-43m", "property": "effective masses", "method": {"name": "r²SCAN without spin–orbit coupling or phonons, as the bare bands' conductivity masses, averaged over each edge's carriers at 300 K", "program": "The DFT code and BoltzTraP2 26.3.1"}, "notes": ["The distance to the next band is the least at one k-point, among the states within 0.1 eV of the edge.", "The masses are averaged over magnetic domains.", "Spin–orbit coupling splits a degenerate valence top, and in our tests on nine cubic crystals made the holes' density-of-states mass 1.8 times lighter.", "The moments are held in their order, which a real crystal may have lost at 300 K. Another order, even of nearly the same energy, can halve or double a heavy mass.", "Values are capped at 50 mₑ. A heavier mass is only rough, and the interpolation's noise can make it far too light.", "The remaining notes are on the crystal's structure and ground state.", "r²SCAN can choose the wrong magnetic order, or give one to a crystal that really has none.", "r²SCAN puts the magnetic metals Cr, Fe and Co too low in energy beside many of their compounds, so this crystal's energy above the hull may be too high."], "caution": "Some of these results are doubtful; see the notes after them.", "values": {"electron_mass_mₑ": 3.9, "electron_density_of_states_mass_mₑ": 5.1, "effective_density_of_conduction_states_at_300_K_per_cm3": 2.9e+20, "distance_to_the_next_conduction_band_of_its_spin_eV": 1.13, "hole_mass_mₑ": "over 50", "hole_density_of_states_mass_mₑ": 38, "effective_density_of_valence_states_at_300_K_per_cm3": 5.9e+21, "distance_to_the_next_valence_band_of_its_spin_eV": 0.0}, "structure": {"cell": {"a": 7.309}, "sites": [["Na", "4a", 0, 0, 0], ["Sr", "4b", 0.5, 0.5, 0.5], ["Fe", "4c", 0.25, 0.25, 0.25], ["H", "24g", 0.0327, 0.25, 0.25]], "relaxed_in": "r²SCAN", "starting_structure": "a calculated one, made by putting other elements into a structure from the Materials Project or the Crystallography Open Database and relaxing it with the learned potential PET-OMat"}, "ground_state": {"method": "r²SCAN", "program": "dft", "energy_above_hull_meV_per_atom": 29, "magnetic_order": "antiferromagnetic"}, "notes_on_the_results": {"notes": ["Holes: 50 mₑ in all directions. Their density-of-states mass, with all bands and valleys, is 38.3 mₑ. Two bands of one spin meet at the edge, to within 5 meV.", "The gap of these bands, 1.06 eV, is well under HSE06's, 3.37, but HSE06 can overstate the gaps of such compounds, so either may be the nearer.", "The magnetic cell is twice as large as the crystal's primitive cell. That folds the bands, so the next band can be the same one, brought from another wavevector.", "The remaining notes are on the crystal's structure and ground state.", "In its magnetic order, a distortion strains the crystal by up to 2.0% and shifts atoms by up to 0.04 Å, which is averaged out in the structure that is given.", "Without a U, the gap in r²SCAN of a compound with moments on an open d shell can be several times too narrow."], "on_the_method": {"known_error": "We have no test on magnets or on bands as narrow as its electrons' and holes', whose masses depend strongly on the functional, and whose real carriers often hop as small polarons."}}, "run_times": {"this_property": ["r²SCAN single point with band energies, 4 runs (18 atoms, 192 k-points, spin-polarised): from 20 s (bands at 66 k-points) to 50 s (bands at 320 k-points) on 16 vCPUs (Intel Xeon), summing to 2.1 min.", "r²SCAN single point with band energies (18 atoms, 192 k-points, bands at 1 k-point, spin-polarised): 37 s on 4 vCPUs (Intel Xeon).", "BoltzTraP2, band interpolation and Boltzmann transport (18 atoms, 6 bands, 85 irreducible k-points): 3 s on 4 vCPUs (AMD EPYC).", "Together these used 37 vCPU-minutes."]}}